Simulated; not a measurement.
{"formula": "TiS2", "space_group": "R-3m", "property": "effective masses", "method": {"name": "r²SCAN+rVV10 without spin–orbit coupling or phonons, as the bare bands' conductivity masses, averaged over each edge's carriers at 300 K", "program": "The DFT code and BoltzTraP2 26.3.1"}, "notes": ["A carrier's mass is the harmonic mean over directions.", "The distance to the next band is the least at one k-point, among the states within 0.1 eV of the edge.", "Coordinates of k are in the reciprocal axes of the conventional cell."], "caution": "Some of these results are doubtful; see the notes after them.", "structure": {"cell": {"a": 3.41, "c": 18.91}, "sites": [["Ti", "3a", 0, 0, 0], ["S", "6c", 0, 0, 0.4076]], "relaxed_in": "r²SCAN+rVV10", "starting_structure": "a calculated one from the Materials Project"}, "values": {"electron_mass_mₑ": 0.69, "electron_masses_by_direction_mₑ": {"in the ab plane": 0.52, "along c": 1.9}, "electron_density_of_states_mass_mₑ": 2.2, "effective_density_of_conduction_states_at_300_K_per_cm3": 8.4e+19, "conduction_bottom_at": "zone-boundary point k = (0, 0.5, 1)", "distance_to_the_next_conduction_band_eV": 1.42, "hole_mass_mₑ": 0.25, "hole_masses_by_direction_mₑ": {"in the ab plane": 0.17, "along c": 5.9}, "hole_density_of_states_mass_mₑ": 0.78, "effective_density_of_valence_states_at_300_K_per_cm3": 1.7e+19, "valence_top_at": "zone-boundary point k = (0, 0, 1.5)", "distance_to_the_next_valence_band_eV": 0.0}, "measured": ["Measured on TiS2 (C6, P-3m1): electron mass 1.5 m_e (single crystal, 9e+20 carriers per cm³, 298 K, n-type, Ti-rich).", "Measured on TiS2 (C6 (CdI2 type), P-3m1): electron mass 1.5 m_e (9e+20 carriers per cm³, 298 K, n-type, slightly Ti-rich)."], "ground_state": {"method": "r²SCAN+rVV10", "program": "dft", "energy_above_hull_meV_per_atom": 27, "magnetic_order": "none"}, "notes_on_the_results": {"notes": ["Two bands meet at the valence top.", "The gap of these bands, 0.16 eV, is well under HSE06's with spin–orbit coupling, 0.61, so a light band's mass is probably too light.", "The remaining notes are on the crystal's structure and ground state.", "The crystal's relaxation moved far from the starting structure.", "The crystal lies 27 meV per atom above another structure of this formula, one from the Materials Project in space group P-3m1.", "In r²SCAN+rVV10, a gap as narrow as this crystal's is often half the real one, or less."], "on_the_method": {"known_error": "These bands' gap is far from HSE06's, which our tests don't cover, and a light band's mass can then be off by a factor of two or more."}}, "run_times": {"this_property": ["r²SCAN+rVV10 single point with band energies, 5 runs (3 atoms, 432 k-points): from 5 s (bands at 98 k-points) to 11 s (bands at 251 k-points) on 4 vCPUs, summing to 38 s.", "BoltzTraP2, band interpolation and Boltzmann transport (3 atoms, 4 bands, 603 irreducible k-points): 11 s on 4 vCPUs (AMD EPYC).", "Together these used 3.3 vCPU-minutes."]}}